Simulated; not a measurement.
{"material": "amorphous ZnSnO₃", "defect": "Ti in place of Sn", "method": "These results are calculated by density functional theory, in the hybrid HSE06 unless a key names another functional. The film is modelled by 6 periodic cells, with no surface, which were chosen from 8 for a low energy and a wide gap. First the learned potential PET-MAD-S 1.6 quenched them from the melt at about 60 K/ps, with springs to keep hot anions from pairing. r²SCAN then aged each by keeping whichever of over 100 local disturbances lowered it, and r²SCAN+rVV10 relaxed it to zero stress. Plain r²SCAN then relaxed its atoms once more. Each site is a random Sn atom of a cell. The film only relaxes about the defect, and isn't melted or annealed with it, so an impurity that was there during growth may be bonded otherwise. Our plane-wave PAW DFT code relaxed each charge at fixed volume and spin, first in r²SCAN (500 eV) from distorted starts and from the neighbouring charges' structures, and then in HSE06 (450 eV) from the best of those, at the k-point (¼, ¼, ¼), with Γ too for the band edges. Spin–orbit coupling and zero-point motion are left out. Charged cells have Kumagai and Oba's correction, and vertical levels that of Gake et al., both in our own code, with the film's dielectric constants from perturbation theory in r²SCAN, at Γ in one to three of its cells.", "known_error": "In our tests, mostly on vacancies, H and main-group guests in oxides and nitrides, a site's thermodynamic level in HSE06 moved by 0.05 eV in VASP at the same structures (root mean square), by 0.2 in a cell four times as large, and by 0.2 with 60% more starts, which moved a mean of six sites by 0.1. Most hardly moved, and a few by 1 eV or more. Those starts moved HSE06's vertical levels by 0.4 eV, and formation energies in both HSE06 and r²SCAN by 0.2, apart from two sites in Si₃N₄. Where we compared them, HSE06's gaps of such cells lay from about 1.5 eV under measured ones (SiO₂ and AlN) to about 1 over (Nb₂O₅), so whether a level near an edge is in a real film's gap isn't settled.", "check_against_measurements": "In HSE06, eleven vertical levels in amorphous oxides were 0.9 eV from measured absorption, photoemission and detrapping energies (root mean square), which misses our bar of 0.6, though an absorption also has the attraction that these leave out. The error in a change was 1.2 eV, against 2.1 for predicting none. HSE06's thermodynamic levels in two silicate glasses failed against redox potentials in melts: under 80% of pairs were in order, and changes were worse than predicting none. A melt compensates each charge and these cells don't, and the errors follow the defect's charge, by about 1 eV for each unit.", "definitions": "A level is the Fermi level at which two relaxed charges are equal in energy, whatever barrier lies between them. A vertical level keeps the atoms of its first charge, and has no attraction between electron and hole. Each method's edges are its own highest filled and lowest empty levels of the same cell with nothing added. They can be tail states, and they and the film's own traps can lie on the miscoordinated atoms that a fast quench leaves. U is the level at which a charge gains an electron less that at which it loses one. It is given only at sites where every carrier is on or beside the defect, and the spin on the Ti changes in both steps with no bond between anions made or broken, so its mean needn't be the difference of the mean levels. A carrier counts as spread if under about half of it lies in a sphere of 15 atoms' volume. So small a cell can't hold a shallow, hydrogen-like state. A state with no unpaired electron is spin-restricted. Each method has its own state of each charge, which is the lowest that it found, except that one with a spread carrier has to be 0.7 eV lower to count, and one with a carrier trapped elsewhere 0.5 eV. Charges that weren't tried can be lower, as the film itself can trap further carriers. A bond is any contact within 0.45 Å of the covalent radii's sum that no third atom bridges at over 80°. Formation energies have the Fermi level at the method's own valence edge, and exchange atoms with ω-Ti and grey Sn. They leave out what the glass itself gained, where undoing the defect shows a gain. If the Ti held all the change, its formal valence would be the charge plus 4. An atom's spin or share is that in its Voronoi cell.", "charges_tried": ["+1", "0", "−1", "−2"], "site": "5 of 6", "place_angstrom": [6.05, 5.35, 2.4], "bonds_of_the_Sn_that_was_there_in_r2scan": "O at 2.02, O at 2.02, O at 2.04, O at 2.09, O at 2.15, O at 2.16 Å", "the_host_cells_atoms_by_number_of_bonds_in_r2scan": {"O": {"3": 44, "4": 19}, "Sn": {"5": 6, "6": 15}, "Zn": {"3": 1, "4": 15, "5": 5}}, "structure_before_relaxing_made_from_the_r2scan_host": {"lattice_angstrom": [[10.829, -0.054, -0.116], [-0.051, 10.991, 0.168], [-0.115, 0.17, 10.831]], "positions_angstrom": {"O1": [5.59, 1.34, 6.99], "O2": [10.02, 7.13, 3.83], "O3": [5.53, 1.42, 10.45], "O4": [0.97, 8.15, 5.74], "O5": [3.1, 6.61, 8.19], "O6": [7.96, 2.64, 5.92], "O7": [8.58, 5.85, 9.74], "O8": [3.0, 1.12, 8.79], "O9": [9.78, 3.94, 2.46], "O10": [4.75, 8.95, 3.37], "O11": [2.29, 5.01, 5.63], "O12": [2.45, 0.02, 1.31], "O13": [3.14, 5.42, 10.56], "O14": [0.18, 4.65, 10.52], "O15": [4.3, 9.68, 7.27], "O16": [6.32, 9.38, 0.71], "O17": [3.99, 10.98, 5.03], "O18": [1.65, 11.0, 6.86], "O19": [8.86, 8.48, 10.56], "O20": [10.04, 9.82, 4.89], "O21": [0.06, 1.63, 1.02], "O22": [8.53, 11.06, 10.57], "O23": [6.7, 10.26, 5.08], "O24": [7.37, 0.75, 2.51], "O25": [5.36, 3.75, 1.13], "O26": [0.18, 2.15, 6.53], "O27": [10.34, 6.23, 1.42], "O28": [4.1, 4.98, 3.24], "O29": [10.47, 1.85, 9.08], "O30": [9.43, 8.11, 7.89], "O31": [7.02, 9.9, 8.58], "O32": [8.67, 6.55, 5.96], "O33": [-0.08, 9.27, 1.86], "O34": [9.08, 0.14, 7.23], "O35": [9.76, 4.13, 7.56], "O36": [1.73, 3.93, 8.41], "O37": [1.72, 7.09, 3.13], "O38": [7.68, 6.02, 1.39], "O39": [1.74, 1.89, 4.02], "O40": [0.34, 10.25, 9.75], "O41": [8.08, 3.14, 0.38], "O42": [8.03, 9.15, 2.89], "O43": [6.97, 3.7, 3.3], "O44": [9.81, 1.39, 3.95], "O45": [5.64, 7.29, 9.68], "O46": [4.26, 2.4, 3.42], "O47": [1.15, 7.55, 10.08], "O48": [1.65, 4.16, 2.46], "O49": [5.39, 4.43, 5.74], "O50": [2.81, 2.67, 11.07], "O51": [6.69, 6.54, 3.9], "O52": [7.55, 2.42, 8.59], "O53": [7.12, 5.17, 7.52], "O54": [5.1, 3.88, 8.73], "O55": [4.78, 6.73, 1.62], "O56": [3.26, 2.58, 6.41], "O57": [4.83, 0.5, 1.97], "O58": [1.57, 10.34, 3.98], "O59": [0.53, 6.11, 7.54], "O60": [10.59, 4.4, 4.78], "O61": [3.67, 9.74, 10.33], "O62": [3.77, 7.46, 5.21], "O63": [6.07, 7.85, 6.53], "Sn64": [9.12, 9.78, 8.98], "Sn65": [6.37, 3.23, 7.13], "Sn66": [3.69, 0.75, 10.75], "Sn67": [3.3, 4.15, 1.37], "Sn68": [0.3, 5.53, 3.24], "Sn69": [3.69, 3.75, 4.83], "Sn70": [9.11, 6.01, 7.84], "Sn71": [0.68, 4.13, 6.64], "Sn72": [3.1, 0.59, 3.19], "Sn73": [9.31, 4.73, 0.6], "Sn74": [2.3, 6.93, 6.41], "Sn75": [0.51, 0.6, 5.14], "Sn76": [6.04, 2.21, 2.37], "Sn77": [6.69, 6.14, 5.83], "Sn78": [0.55, 8.67, 3.74], "Sn79": [3.68, 0.59, 6.79], "Sn80": [4.95, 9.14, 5.39], "Sn81": [1.51, 5.75, 9.39], "Sn82": [6.21, 10.0, 2.59], "Sn83": [9.23, 2.17, 7.5], "Zn84": [6.58, 10.94, 10.15], "Zn85": [8.8, 9.61, 1.2], "Zn86": [7.02, 11.01, 6.89], "Zn87": [3.4, 3.05, 8.45], "Zn88": [4.63, 5.74, 9.18], "Zn89": [8.48, 10.83, 4.2], "Zn90": [3.67, 7.14, 3.21], "Zn91": [6.38, 3.17, 10.1], "Zn92": [0.3, 2.49, 2.72], "Zn93": [9.81, 8.19, 5.99], "Zn94": [5.59, 8.6, 8.3], "Zn95": [10.76, 7.73, 0.39], "Zn96": [8.34, 7.21, 2.96], "Zn97": [9.13, 1.87, 10.69], "Zn98": [0.98, 0.76, 8.34], "Zn99": [8.88, 3.23, 4.21], "Zn100": [0.57, 10.82, 0.89], "Zn101": [7.39, 7.23, 10.49], "Zn102": [1.99, 9.17, 9.72], "Zn103": [4.83, 8.13, 0.33], "Zn104": [0.9, 2.86, 10.41], "Ti105": [6.05, 5.35, 2.4]}}, "gap_in_hse06_ev": 2.44, "gap_in_r2scan_ev": 1.25, "levels": [{"charges": "+1/0", "above_valence_edge_in_hse06_ev": 0.47, "below_conduction_edge_in_hse06_ev": 1.97, "above_valence_edge_in_r2scan_ev": -0.25, "notes_on_hse06": ["Here the spin changes on the atoms beside the Ti, and hardly on the Ti itself."]}, {"charges": "0/−1", "above_valence_edge_in_hse06_ev": 3.55, "below_conduction_edge_in_hse06_ev": -1.11, "notes_on_hse06": ["Here it lies above the conduction edge, so charge −1 is at best metastable."]}, {"charges": "−1/−2", "above_valence_edge_in_hse06_ev": null, "below_conduction_edge_in_hse06_ev": null, "notes_on_hse06": ["Here there is no value, as a carrier is spread over the cell at charge −2."]}], "vertical_levels": [{"from_charge": "+1", "to_charge": "0", "above_valence_edge_in_hse06_ev": 2.27, "below_conduction_edge_in_hse06_ev": 0.17}, {"from_charge": "−1", "to_charge": "0", "above_valence_edge_in_hse06_ev": 2.44, "below_conduction_edge_in_hse06_ev": 0.0}], "states_in_hse06": [{"charge": "+1", "unpaired_electrons": 1, "carriers": "on or beside the defect", "lowest_of_the_charges_tried_at_fermi_levels": "below 0.47 eV", "formation_energy_in_r2scan_ev": -4.22, "correction_included_in_hse06_ev": 0.01, "bonds_of_the_added_Ti": "O at 1.84, O at 1.85, O at 1.86, O at 2.06, O at 2.09, O at 2.42 Å", "atoms_with_most_spin": [{"atom": "O55", "spin": 0.91, "from_the_added_atom_angstrom": 2.4, "bonds": "Zn at 1.94, Zn at 2.07, Ti at 2.42 Å"}], "other_minima": [{"uncorrected_energy_over_this_in_hse06_ev": -0.26, "unpaired_electrons": 1, "carriers": "some trapped elsewhere in the film"}, {"uncorrected_energy_over_this_in_hse06_ev": -0.22, "unpaired_electrons": 1, "carriers": "some trapped elsewhere in the film"}], "unpaired_electrons_tried_in_either_method": [1], "starts": {"HSE06": 4, "r²SCAN": 14}, "largest_force_ev_per_angstrom": 0.027, "relaxed_positions_of_atoms_that_moved_over_0.15_angstrom": {"O3": [5.6, 1.49, 10.63], "O7": [8.5, 5.72, 9.75], "O13": [3.14, 5.42, 10.72], "O24": [7.59, 0.62, 2.29], "O27": [10.07, 6.27, 1.53], "O28": [4.25, 5.12, 3.19], "O38": [7.47, 5.8, 1.34], "O41": [7.99, 2.98, 0.45], "O43": [6.93, 3.57, 3.15], "O46": [3.91, 2.64, 3.13], "O51": [6.78, 6.28, 3.83], "O55": [4.83, 6.9, 1.58], "O57": [4.98, 0.6, 2.19], "Sn67": [3.37, 3.99, 1.49], "Sn76": [6.4, 2.12, 1.81], "Zn91": [6.39, 3.27, 9.96], "Zn103": [4.83, 8.29, 0.23], "Ti105": [6.19, 5.12, 2.5]}}, {"charge": "0", "unpaired_electrons": 0, "lowest_of_the_charges_tried_at_fermi_levels": "above 0.47 eV", "formation_energy_in_r2scan_ev": -4.47, "bonds_of_the_added_Ti": "O at 1.84, O at 1.85, O at 1.89, O at 2.06, O at 2.15, O at 2.23 Å", "unpaired_electrons_tried_in_either_method": [0], "starts": {"HSE06": 1, "r²SCAN": 9}, "largest_force_ev_per_angstrom": 0.032, "relaxed_positions_of_atoms_that_moved_over_0.15_angstrom": {"O55": [4.94, 6.67, 1.66]}}, {"charge": "−1", "unpaired_electrons": 1, "carriers": "on or beside the defect", "correction_included_in_hse06_ev": 0.2, "bonds_of_the_added_Ti": "O at 1.94, O at 1.98, O at 2.04, O at 2.09, O at 2.19, O at 2.24 Å", "atoms_with_most_spin": [{"atom": "Ti105", "spin": 0.89}], "other_minima": [{"uncorrected_energy_over_this_in_hse06_ev": -0.27, "unpaired_electrons": 1, "carriers": "some spread over the cell"}], "unpaired_electrons_tried_in_either_method": [1], "starts": {"HSE06": 2, "r²SCAN": 7}, "largest_force_ev_per_angstrom": 0.02}, {"charge": "−2", "unpaired_electrons": 0, "carriers": "some spread over the cell", "bonds_of_the_added_Ti": "O at 1.84, O at 1.85, O at 1.89, O at 2.06, O at 2.13, O at 2.20 Å", "other_minima": [{"uncorrected_energy_over_this_in_hse06_ev": 0.28, "unpaired_electrons": 2}, {"uncorrected_energy_over_this_in_hse06_ev": 0.54, "unpaired_electrons": 2}], "unpaired_electrons_tried_in_either_method": [0, 2], "starts": {"HSE06": 4, "r²SCAN": 11}, "largest_force_ev_per_angstrom": 0.013, "relaxed_positions_of_atoms_that_moved_over_0.15_angstrom": {"O55": [4.98, 6.7, 1.65]}}]}